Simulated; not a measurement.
{"formula": "Y4SnTe2S", "space_group": "Imma", "property": "plasma frequency and Fermi velocity", "method": {"name": "r²SCAN+rVV10", "program": "The DFT code and BoltzTraP2 26.3.1", "known_error": "In our tests on 28 metals, its plasma frequencies missed the measured ones by 13% in the median and were mostly too high, most of all in the magnets Fe and FeSn, at 1.7 and 2.6 times the measured."}, "notes": ["BoltzTraP2 interpolated the bands from 4505 irreducible k-points. The sums over the Fermi surface are at 300 K, without spin–orbit coupling. The plasma frequency is Drude's, unscreened. All electrons are taken to have one mean free path λ, which isn't calculated. Correlations that make electrons heavier are left out."], "structure": {"cell": {"a": 8.467, "b": 8.566, "c": 12.039}, "sites": [["Y", "8h", 0, 0.0255, 0.7548], ["Y", "8i", 0.2414, 0.25, 0.9879], ["Sn", "4a", 0, 0, 0], ["Te", "4b", 0, 0, 0.5], ["Te", "4c", 0.25, 0.25, 0.25], ["S", "4d", 0.25, 0.25, 0.75]], "relaxed_in": "r²SCAN+rVV10", "starting_structure": "a calculated one from the Alexandria database"}, "values": {"plasma_frequency_eV": 3.17, "rms_fermi_velocity_1e5_m_per_s": 5.28, "resistivity_times_mean_free_path_1e-16_ohm_m2": 27.5, "lowest_plasma_frequency_eV": 2.89, "highest_plasma_frequency_eV": 3.35, "resistivity_times_mean_free_path_along_best_axis_1e-16_ohm_m2": 25.2, "resistivity_times_mean_free_path_along_worst_axis_1e-16_ohm_m2": 33.1}, "ground_state": {"method": "r²SCAN+rVV10", "program": "dft", "energy_above_hull_meV_per_atom": 51, "magnetic_order": "none"}, "notes_on_the_results": {"notes": ["The plasma frequency is 3.35 eV along c, 3.25 along a and 2.89 along b, with a root mean square of 3.17. On their own k-mesh, these sums have 0.38 states per eV and atom at the Fermi level.", "The resistivity times λ is 25.2 × 10⁻¹⁶ Ω m² along a, 25.6 along c and 33.1 along b, with a harmonic mean of 27.5."]}, "run_times": {"this_property": ["r²SCAN+rVV10 single point with band energies, 13 runs (16 atoms, 5×5×5 k-mesh): from 13 s (bands at 38 k-points) to 3.1 min (bands at 1,530 k-points) on 16 vCPUs, summing to 13 min.", "BoltzTraP2, band interpolation and Boltzmann transport, 5 runs (16 atoms, 6 bands): from 3 s (38 irreducible k-points) to 11 s (1,530 irreducible k-points) on 4 vCPUs (Intel Xeon), summing to 24 s.", "BoltzTraP2, band interpolation and Boltzmann transport (16 atoms, 6 bands, 4,505 irreducible k-points): 52 s on 32 vCPUs (AMD EPYC).", "Together these used 4.0 vCPU-hours."]}}